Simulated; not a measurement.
{"formula": "ScHf2Pt9", "space_group": "P4/mmm", "property": "plasma frequency and Fermi velocity", "method": {"name": "r²SCAN", "program": "The DFT code and BoltzTraP2 26.3.1", "known_error": "In our tests on 28 metals, its plasma frequencies missed the measured ones by 13% in the median and were mostly too high, most of all in the magnets Fe and FeSn, at 1.7 and 2.6 times the measured."}, "notes": ["BoltzTraP2 interpolated the bands from 12716 irreducible k-points. The sums over the Fermi surface are at 300 K, without spin–orbit coupling. The plasma frequency is Drude's, unscreened. All electrons are taken to have one mean free path λ, which isn't calculated. Correlations that make electrons heavier are left out."], "values": {"plasma_frequency_eV": 3.27, "rms_fermi_velocity_1e5_m_per_s": 4.55, "resistivity_times_mean_free_path_1e-16_ohm_m2": 24.8, "lowest_plasma_frequency_eV": 3.12, "highest_plasma_frequency_eV": 3.34, "resistivity_times_mean_free_path_along_best_axis_1e-16_ohm_m2": 24.5, "resistivity_times_mean_free_path_along_worst_axis_1e-16_ohm_m2": 25.5}, "structure": {"cell": {"a": 3.999, "c": 11.978}, "sites": [["Sc", "1a", 0, 0, 0], ["Hf", "2g", 0, 0, 0.3306], ["Pt", "1c", 0.5, 0.5, 0], ["Pt", "2e", 0, 0.5, 0.5], ["Pt", "2h", 0.5, 0.5, 0.3339], ["Pt", "4i", 0, 0.5, 0.1673]], "relaxed_in": "r²SCAN", "starting_structure": "a calculated one from the Alexandria database"}, "ground_state": {"method": "r²SCAN", "program": "dft", "energy_above_hull_meV_per_atom": 0, "magnetic_order": "none"}, "notes_on_the_results": {"notes": ["The plasma frequency is 3.34 eV in the ab plane and 3.12 along c, with a root mean square of 3.27. On their own k-mesh, these sums have 0.31 states per eV and atom at the Fermi level.", "The resistivity times λ is 24.5 × 10⁻¹⁶ Ω m² in the ab plane and 25.5 along c, with a harmonic mean of 24.8."]}, "run_times": {"this_property": ["r²SCAN single point with band energies (12 atoms, 256 k-points, bands at 50 k-points): 17 s on 4 vCPUs (AMD EPYC).", "r²SCAN single point with band energies, 32 runs (12 atoms, 256 k-points): from 7 s (bands at 126 k-points) to 1.8 min (bands at 848 k-points) on 16 vCPUs, summing to 16 min.", "BoltzTraP2, band interpolation and Boltzmann transport, 5 runs (12 atoms, 9 bands): from 6 s (126 irreducible k-points) to 32 s (1,734 irreducible k-points) on 4 vCPUs (AMD EPYC), summing to 73 s.", "BoltzTraP2, band interpolation and Boltzmann transport, 2 runs (12 atoms, 9 bands): 1.9 min (4,608 irreducible k-points) and 12 min (12,716 irreducible k-points) on 32 vCPUs.", "Together these used 12 vCPU-hours."]}}